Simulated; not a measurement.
{"formula": "NaVH3BP2O10", "space_group": "C2/c", "property": "infrared spectrum", "method": {"name": "r²SCAN+U (U = 1 eV on V), from the harmonic vibrations at Γ and the Born charges, with those charges from Berry phases, and with the electronic permittivity in HSE06", "program": "dft", "known_error": "In our tests of r²SCAN on 200 measured infrared and Raman lines of 41 crystals, half of the frequencies were within 1.6% and nine in ten within 7%, soft ones worst, but no intensity was compared with a measurement; none of those tests was on a magnet."}, "notes": ["In our tests HSE06's electronic permittivity was 5% below the measured one in MnO, and 7 to 25% below PBEsol+U's in four oxides.", "By symmetry, the optical modes are 23Ag + 25Bg, seen in Raman spectra alone; and 28Au + 29Bu, seen in infrared spectra alone.", "Only a few kinds of bond are examined in naming a mode's motion, so it may also stretch others.", "The lines are at their harmonic, transverse frequencies, and a negative one is imaginary. Stability away from Γ wasn't calculated. Intensities are areas, averaged over directions and for a mole of the formula as it's written. A relative one has the largest as 100, and is null where symmetry forbids the line. Brackets give the direction of the field that is absorbed. Only the main shares of the kinetic energy are given.", "The remaining notes are on the crystal's structure and ground state.", "In our tests on oxides, the gap in r²SCAN with a U missed measured ones by 0.5 eV on average, and was about as often too wide as too narrow.", "r²SCAN+U can choose the wrong magnetic order, or give one to a crystal that really has none."], "caution": "Some of these results are doubtful; see the notes after them.", "values": {"infrared_active_lines": 57, "strongest_line_cm-1": null, "as_calculated_for_the_unstable_structure": {"strongest_line_cm-1": null, "its_intensity_km_per_mol": null, "total_intensity_km_per_mol": 21595, "highest_polar_longitudinal_frequency_cm-1": 3589, "lines": [{"frequency_cm-1": -561, "symmetry": "Bu (⊥ b)", "relative_intensity": 100, "raman_active": false, "kinetic_energy": "H 62%, P 20%"}, {"frequency_cm-1": -504, "symmetry": "Au (∥ b)", "relative_intensity": 58, "raman_active": false, "kinetic_energy": "H 61%, P 20%"}, {"frequency_cm-1": 110, "symmetry": "Bg", "relative_intensity": null, "raman_active": true, "kinetic_energy": "O 63%, P 21%"}, {"frequency_cm-1": 120, "symmetry": "Bu (⊥ b)", "relative_intensity": 0, "raman_active": false, "kinetic_energy": "O 53%, Na 26%"}, {"frequency_cm-1": 123, "symmetry": "Ag", "relative_intensity": null, "raman_active": true, "kinetic_energy": "Na 73%, O 19%"}, {"frequency_cm-1": 128, "symmetry": "Au (∥ b)", "relative_intensity": 0, "raman_active": false, "kinetic_energy": "O 60%, V 15%"}, {"frequency_cm-1": 129, "symmetry": "Bg", "relative_intensity": null, "raman_active": true, "kinetic_energy": "Na 78%, O 19%"}, {"frequency_cm-1": 131, "symmetry": "Au (∥ b)", "relative_intensity": 0, "raman_active": false, "kinetic_energy": "Na 60%, O 29%"}, {"frequency_cm-1": 134, "symmetry": "Bu (⊥ b)", "relative_intensity": 0, "raman_active": false, "kinetic_energy": "O 75%, Na 17%"}, {"frequency_cm-1": 135, "symmetry": "Bg", "relative_intensity": null, "raman_active": true, "kinetic_energy": "O 73%, Na 22%"}, {"frequency_cm-1": 139, "symmetry": "Bu (⊥ b)", "relative_intensity": 1, "raman_active": false, "kinetic_energy": "Na 47%, O 44%"}, {"frequency_cm-1": 149, "symmetry": "Ag", "relative_intensity": null, "raman_active": true, "kinetic_energy": "O 57%, Na 25%"}, {"frequency_cm-1": 152, "symmetry": "Au (∥ b)", "relative_intensity": 0, "raman_active": false, "kinetic_energy": "O 56%, V 24%"}, {"frequency_cm-1": 167, "symmetry": "Bu (⊥ b)", "relative_intensity": 1, "raman_active": false, "kinetic_energy": "O 54%, Na 24%, P 15%"}, {"frequency_cm-1": 167, "symmetry": "Bg", "relative_intensity": null, "raman_active": true, "kinetic_energy": "Na 62%, O 29%"}, {"frequency_cm-1": 170, "symmetry": "Ag", "relative_intensity": null, "raman_active": true, "kinetic_energy": "O 91%"}, {"frequency_cm-1": 175, "symmetry": "Bg", "relative_intensity": null, "raman_active": true, "kinetic_energy": "O 73%"}, {"frequency_cm-1": 177, "symmetry": "Bu (⊥ b)", "relative_intensity": 2, "raman_active": false, "kinetic_energy": "Na 62%, O 23%"}, {"frequency_cm-1": 181, "symmetry": "Ag", "relative_intensity": null, "raman_active": true, "kinetic_energy": "O 79%, P 19%"}, {"frequency_cm-1": 183, "symmetry": "Au (∥ b)", "relative_intensity": 2, "raman_active": false, "kinetic_energy": "O 76%"}, {"frequency_cm-1": 184, "symmetry": "Bg", "relative_intensity": null, "raman_active": true, "kinetic_energy": "O 68%"}, {"frequency_cm-1": 197, "symmetry": "Au (∥ b)", "relative_intensity": 0, "raman_active": false, "kinetic_energy": "O 76%"}, {"frequency_cm-1": 200, "symmetry": "Bu (⊥ b)", "relative_intensity": 0, "raman_active": false, "kinetic_energy": "O 84%"}, {"frequency_cm-1": 213, "symmetry": "Bg", "relative_intensity": null, "raman_active": true, "kinetic_energy": "O 84%"}, {"frequency_cm-1": 234, "symmetry": "Ag", "relative_intensity": null, "raman_active": true, "kinetic_energy": "O 89%"}, {"frequency_cm-1": 255, "symmetry": "Au (∥ b)", "relative_intensity": 1, "raman_active": false, "kinetic_energy": "O 51%, V 39%"}, {"frequency_cm-1": 257, "symmetry": "Bu (⊥ b)", "relative_intensity": 2, "raman_active": false, "kinetic_energy": "O 69%, V 26%"}, {"frequency_cm-1": 270, "symmetry": "Au (∥ b)", "relative_intensity": 0, "raman_active": false, "kinetic_energy": "O 65%, V 19%"}, {"frequency_cm-1": 279, "symmetry": "Ag", "relative_intensity": null, "raman_active": true, "kinetic_energy": "O 87%"}, {"frequency_cm-1": 282, "symmetry": "Bu (⊥ b)", "relative_intensity": 3, "raman_active": false, "kinetic_energy": "V 51%, O 37%"}, {"frequency_cm-1": 294, "symmetry": "Bg", "relative_intensity": null, "raman_active": true, "kinetic_energy": "O 78%, P 20%"}, {"frequency_cm-1": 312, "symmetry": "Au (∥ b)", "relative_intensity": 5, "raman_active": false, "kinetic_energy": "O 58%, V 33%"}, {"frequency_cm-1": 313, "symmetry": "Ag", "relative_intensity": null, "raman_active": true, "kinetic_energy": "O 79%, P 18%"}, {"frequency_cm-1": 317, "symmetry": "Bu (⊥ b)", "relative_intensity": 4, "raman_active": false, "kinetic_energy": "V 64%, O 27%"}, {"frequency_cm-1": 323, "symmetry": "Bg", "relative_intensity": null, "raman_active": true, "kinetic_energy": "O 89%"}, {"frequency_cm-1": 344, "symmetry": "Bu (⊥ b)", "relative_intensity": 2, "raman_active": false, "kinetic_energy": "O 76%, V 17%"}, {"frequency_cm-1": 355, "symmetry": "Au (∥ b)", "relative_intensity": 0, "raman_active": false, "kinetic_energy": "O 58%, V 29%"}, {"frequency_cm-1": 360, "symmetry": "Ag", "relative_intensity": null, "raman_active": true, "kinetic_energy": "O 93%"}, {"frequency_cm-1": 397, "symmetry": "Bg", "relative_intensity": null, "raman_active": true, "kinetic_energy": "O 94%"}, {"frequency_cm-1": 403, "symmetry": "Ag", "relative_intensity": null, "raman_active": true, "kinetic_energy": "O 84%"}, {"frequency_cm-1": 403, "symmetry": "Au (∥ b)", "relative_intensity": 4, "raman_active": false, "kinetic_energy": "O 68%, V 28%"}, {"frequency_cm-1": 408, "symmetry": "Bu (⊥ b)", "relative_intensity": 7, "raman_active": false, "kinetic_energy": "O 80%"}, {"frequency_cm-1": 421, "symmetry": "Bu (⊥ b)", "relative_intensity": 2, "raman_active": false, "kinetic_energy": "O 71%, V 18%"}, {"frequency_cm-1": 426, "symmetry": "Au (∥ b)", "relative_intensity": 0, "raman_active": false, "kinetic_energy": "O 72%, V 16%"}, {"frequency_cm-1": 462, "symmetry": "Au (∥ b)", "relative_intensity": 1, "raman_active": false, "kinetic_energy": "O 75%"}, {"frequency_cm-1": 470, "symmetry": "Ag", "relative_intensity": null, "raman_active": true, "kinetic_energy": "O 77%, P 19%"}, {"frequency_cm-1": 475, "symmetry": "Bg", "relative_intensity": null, "raman_active": true, "kinetic_energy": "O 69%, P 29%"}, {"frequency_cm-1": 487, "symmetry": "Ag", "relative_intensity": null, "raman_active": true, "kinetic_energy": "O 67%, P 17%"}, {"frequency_cm-1": 487, "symmetry": "Au (∥ b)", "relative_intensity": 2, "raman_active": false, "kinetic_energy": "O 73%"}, {"frequency_cm-1": 490, "symmetry": "Bu (⊥ b)", "relative_intensity": 3, "raman_active": false, "kinetic_energy": "O 57%, P 21%"}, {"frequency_cm-1": 491, "symmetry": "Bg", "relative_intensity": null, "raman_active": true, "kinetic_energy": "O 84%"}, {"frequency_cm-1": 512, "symmetry": "Au (∥ b)", "relative_intensity": 3, "raman_active": false, "kinetic_energy": "H 39%, O 38%, P 19%"}, {"frequency_cm-1": 522, "symmetry": "Bu (⊥ b)", "relative_intensity": 2, "raman_active": false, "kinetic_energy": "H 46%, O 46%"}, {"frequency_cm-1": 532, "symmetry": "Bg", "relative_intensity": null, "raman_active": true, "kinetic_energy": "O 81%"}, {"frequency_cm-1": 543, "symmetry": "Bu (⊥ b)", "relative_intensity": 1, "raman_active": false, "kinetic_energy": "O 75%"}, {"frequency_cm-1": 548, "symmetry": "Ag", "relative_intensity": null, "raman_active": true, "kinetic_energy": "O 76%, P 16%"}, {"frequency_cm-1": 562, "symmetry": "Au (∥ b)", "relative_intensity": 0, "raman_active": false, "kinetic_energy": "O 78%"}, {"frequency_cm-1": 577, "symmetry": "Bg", "relative_intensity": null, "raman_active": true, "kinetic_energy": "O 58%, H 37%"}, {"frequency_cm-1": 597, "symmetry": "Ag", "relative_intensity": null, "raman_active": true, "kinetic_energy": "O 63%, H 31%"}, {"frequency_cm-1": 598, "symmetry": "Bu (⊥ b)", "relative_intensity": 11, "raman_active": false, "kinetic_energy": "O 62%, H 31%"}, {"frequency_cm-1": 604, "symmetry": "Bg", "relative_intensity": null, "raman_active": true, "kinetic_energy": "O 63%, H 23%"}, {"frequency_cm-1": 607, "symmetry": "Bu (⊥ b)", "relative_intensity": 11, "raman_active": false, "kinetic_energy": "O 80%"}, {"frequency_cm-1": 609, "symmetry": "Ag", "relative_intensity": null, "raman_active": true, "kinetic_energy": "O 49%, H 35%, P 16%"}, {"frequency_cm-1": 620, "symmetry": "Au (∥ b)", "relative_intensity": 3, "raman_active": false, "kinetic_energy": "O 59%, H 23%"}, {"frequency_cm-1": 642, "symmetry": "Bg", "relative_intensity": null, "raman_active": true, "kinetic_energy": "O 62%, H 28%"}, {"frequency_cm-1": 655, "symmetry": "Au (∥ b)", "relative_intensity": 6, "raman_active": false, "kinetic_energy": "O 64%, H 21%"}, {"frequency_cm-1": 657, "symmetry": "Bg", "relative_intensity": null, "raman_active": true, "kinetic_energy": "O 77%"}, {"frequency_cm-1": 665, "symmetry": "Bu (⊥ b)", "relative_intensity": 8, "raman_active": false, "kinetic_energy": "O 67%"}, {"frequency_cm-1": 667, "symmetry": "Ag", "relative_intensity": null, "raman_active": true, "kinetic_energy": "O 83%"}, {"frequency_cm-1": 732, "symmetry": "Ag", "relative_intensity": null, "raman_active": true, "kinetic_energy": "O 73%, P 19%"}, {"frequency_cm-1": 733, "symmetry": "Au (∥ b)", "relative_intensity": 6, "raman_active": false, "kinetic_energy": "O 71%, P 17%"}, {"frequency_cm-1": 868, "symmetry": "Bu (⊥ b)", "relative_intensity": 0, "raman_active": false, "kinetic_energy": "B 41%, O 36%"}, {"frequency_cm-1": 885, "symmetry": "Bg", "relative_intensity": null, "raman_active": true, "kinetic_energy": "O 42%, B 38%"}, {"frequency_cm-1": 915, "symmetry": "Ag", "relative_intensity": null, "raman_active": true, "kinetic_energy": "O 49%, B 45%"}, {"frequency_cm-1": 931, "symmetry": "Bg", "relative_intensity": null, "raman_active": true, "kinetic_energy": "B 58%, O 30%"}, {"frequency_cm-1": 932, "symmetry": "Au (∥ b)", "relative_intensity": 10, "raman_active": false, "kinetic_energy": "O 61%, B 36%"}, {"frequency_cm-1": 955, "symmetry": "Bu (⊥ b)", "relative_intensity": 17, "raman_active": false, "kinetic_energy": "B 74%, O 23%"}, {"frequency_cm-1": 1001, "symmetry": "Bu (⊥ b)", "relative_intensity": 25, "raman_active": false, "kinetic_energy": "O 62%, P 31%"}, {"frequency_cm-1": 1006, "symmetry": "Bg", "relative_intensity": null, "raman_active": true, "kinetic_energy": "O 64%, P 24%"}, {"frequency_cm-1": 1015, "symmetry": "Ag", "relative_intensity": null, "raman_active": true, "kinetic_energy": "O 56%, P 37%"}, {"frequency_cm-1": 1024, "symmetry": "Bu (⊥ b)", "relative_intensity": 25, "raman_active": false, "kinetic_energy": "O 69%, B 18%"}, {"frequency_cm-1": 1029, "symmetry": "Ag", "relative_intensity": null, "raman_active": true, "kinetic_energy": "O 73%"}, {"frequency_cm-1": 1033, "symmetry": "Au (∥ b)", "relative_intensity": 20, "raman_active": false, "kinetic_energy": "O 50%, B 33%"}, {"frequency_cm-1": 1040, "symmetry": "Bg", "relative_intensity": null, "raman_active": true, "kinetic_energy": "O 70%"}, {"frequency_cm-1": 1060, "symmetry": "Bu (⊥ b)", "relative_intensity": 34, "raman_active": false, "kinetic_energy": "O 55%, P 42%"}, {"frequency_cm-1": 1067, "symmetry": "Au (∥ b)", "relative_intensity": 14, "raman_active": false, "kinetic_energy": "O 57%, P 35%"}, {"frequency_cm-1": 1086, "symmetry": "Bg", "relative_intensity": null, "raman_active": true, "kinetic_energy": "O 59%, P 34%"}, {"frequency_cm-1": 1102, "symmetry": "Ag", "relative_intensity": null, "raman_active": true, "kinetic_energy": "O 74%, P 20%"}, {"frequency_cm-1": 1107, "symmetry": "Au (∥ b)", "relative_intensity": 0, "raman_active": false, "kinetic_energy": "O 69%, P 23%"}, {"frequency_cm-1": 1140, "symmetry": "Ag", "relative_intensity": null, "raman_active": true, "kinetic_energy": "O 63%, P 33%"}, {"frequency_cm-1": 1162, "symmetry": "Au (∥ b)", "relative_intensity": 6, "raman_active": false, "kinetic_energy": "H 82%"}, {"frequency_cm-1": 1163, "symmetry": "Bu (⊥ b)", "relative_intensity": 2, "raman_active": false, "kinetic_energy": "H 88%"}, {"frequency_cm-1": 1176, "symmetry": "Bg", "relative_intensity": null, "raman_active": true, "kinetic_energy": "O 51%, P 34%"}, {"frequency_cm-1": 1208, "symmetry": "Au (∥ b)", "relative_intensity": 0, "raman_active": false, "kinetic_energy": "H 52%, O 28%, P 19%"}, {"frequency_cm-1": 1210, "symmetry": "Bu (⊥ b)", "relative_intensity": 19, "raman_active": false, "kinetic_energy": "H 38%, O 33%, P 29%"}, {"frequency_cm-1": 1211, "symmetry": "Ag", "relative_intensity": null, "raman_active": true, "kinetic_energy": "H 86%"}, {"frequency_cm-1": 1231, "symmetry": "Au (∥ b)", "relative_intensity": 0, "raman_active": false, "kinetic_energy": "H 68%, O 21%"}, {"frequency_cm-1": 1271, "symmetry": "Bg", "relative_intensity": null, "raman_active": true, "kinetic_energy": "H 67%, B 16%"}, {"frequency_cm-1": 1286, "symmetry": "Bu (⊥ b)", "relative_intensity": 18, "raman_active": false, "kinetic_energy": "H 68%, B 17%"}, {"frequency_cm-1": 1512, "symmetry": "Bu (⊥ b)", "relative_intensity": 2, "raman_active": false, "kinetic_energy": "H 95%"}, {"frequency_cm-1": 1515, "symmetry": "Au (∥ b)", "relative_intensity": 2, "raman_active": false, "kinetic_energy": "H 95%"}, {"frequency_cm-1": 3570, "symmetry": "Bg", "relative_intensity": null, "raman_active": true, "kinetic_energy": "H 94%", "motion": "stretches O–H"}, {"frequency_cm-1": 3570, "symmetry": "Bu (⊥ b)", "relative_intensity": 26, "raman_active": false, "kinetic_energy": "H 94%", "motion": "stretches O–H"}, {"frequency_cm-1": 3572, "symmetry": "Ag", "relative_intensity": null, "raman_active": true, "kinetic_energy": "H 94%", "motion": "stretches O–H"}, {"frequency_cm-1": 3575, "symmetry": "Au (∥ b)", "relative_intensity": 8, "raman_active": false, "kinetic_energy": "H 94%", "motion": "stretches O–H"}]}}, "structure": {"cell": {"a": 10.396, "b": 8.25, "c": 9.13, "beta": 116.09}, "sites": [["Na", "4e", 0, 0.1338, 0.25], ["V", "4c", 0.25, 0.25, 0], ["H", "4d", 0.25, 0.25, 0.5], ["H", "8f", -0.0146, 0.3251, 0.9233], ["B", "4e", 0, 0.5263, 0.25], ["P", "8f", 0.2217, 0.0687, 0.6758], ["O", "8f", 0.0588, 0.3759, 0.8998], ["O", "8f", 0.1122, 0.4182, 0.2511], ["O", "8f", 0.1613, 0.197, 0.5386], ["O", "8f", 0.171, 0.102, 0.1115], ["O", "8f", 0.1721, 0.1047, 0.8063]], "relaxed_in": "r²SCAN+U (U = 1 eV on V)", "starting_structure": "a measured one from the Crystallography Open Database"}, "ground_state": {"method": "r²SCAN+U", "program": "dft", "energy_above_hull_meV_per_atom": 0, "magnetic_order": "antiferromagnetic"}, "notes_on_the_results": {"notes": ["The mode at 561i cm⁻¹ would give the strongest line if its frequency were real. No line or strength counts as a value, since the structure is unstable.", "The Born charges, as means over directions and each element's atoms, are 1.19 for Na, 3.55 for V, 0.72 for H, 2.58 for B, 3.75 for P and −1.70 for O. A line's dipole needn't follow from the mean Born charges, since their principal values run from 2.66 to 4.19 for V, from 0.20 to 2.68 for H, from 3.10 to 4.60 for P and from −3.33 to −0.87 for O.", "An imaginary frequency means that in r²SCAN+U the crystal would distort along that vibration. Moving the atoms along the vibration at 561i cm⁻¹ would lower the space group to Cc.", "A proton lies in a short hydrogen bond, which harmonic vibrations describe poorly."]}, "run_times": {"this_property": ["r²SCAN+U finite-difference Γ-point phonons with their ground state (36 atoms, 48 k-points, spin-polarised): 48 min on 16 vCPUs (AMD EPYC).", "r²SCAN+U single point with Berry-phase polarisation, 55 runs (36 atoms, 100 k-points, spin-polarised): 37 to 90 s each on 16 vCPUs (AMD EPYC), summing to 61 min.", "HSE06 single point (36 atoms, 16 k-points, spin-polarised): 7.3 min on 16 vCPUs (AMD EPYC).", "HSE06 DFPT permittivity and Born charges with their ground state (36 atoms, 16 k-points, further k-points of its own for the field's response, spin-polarised): 7.2 min on 32 vCPUs (AMD EPYC).", "Together these used 35 vCPU-hours."]}}